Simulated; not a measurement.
{"formula": "CdIn4P4Se", "space_group": "R3m", "property": "a calculation that gave no result", "of": {"calculation": "a switching path"}, "method": {"name": "a switching path, for the crystal as relaxed in r²SCAN+rVV10", "program": "The DFT code for the ground state"}, "caution": "The crystal's structure or ground state is in some doubt; see the notes after the results.", "structure": {"cell": {"a": 4.178, "c": 51.618}, "sites": [["Cd", "3a", 0, 0, 0], ["In", "3a", 0, 0, 0.1957], ["In", "3a", 0, 0, 0.3977], ["In", "3a", 0, 0, 0.5945], ["In", "3a", 0, 0, 0.7967], ["P", "3a", 0, 0, 0.0484], ["P", "3a", 0, 0, 0.2455], ["P", "3a", 0, 0, 0.4475], ["P", "3a", 0, 0, 0.8464], ["Se", "3a", 0, 0, 0.645]], "relaxed_in": "r²SCAN+rVV10", "starting_structure": "a calculated one, made by putting other elements into a structure from the Materials Project or the Crystallography Open Database and relaxing it with the learned potential PET-OMat"}, "ground_state": {"method": "r²SCAN+rVV10", "program": "dft", "energy_above_hull_meV_per_atom": 11, "magnetic_order": "none"}, "notes_on_the_results": {"notes": ["The polarisation would be the change from a reference, a non-polar structure halfway to the reversed crystal, and each one that DFT was given couldn't be relaxed, or changed too far as it relaxed. The search found only far references, which take a large shear, or a shift of over 1.2 Å for some atom or 0.56 Å as a root mean square. A real crystal may well not switch by so long a route.", "The remaining notes are on the crystal's structure and ground state.", "At its size, the gap in r²SCAN+rVV10 is typically 20 to 40% too narrow, by our tests, and can be under half the real one."]}, "run_times": {"this_calculation": ["r²SCAN+rVV10 relaxation, 3 runs (10 atoms): from 15 s (196 k-points, 5 steps) to 18 s (96 k-points, 15 steps) on 16 vCPUs (AMD EPYC), summing to 49 s."]}}